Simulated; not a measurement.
{"formula": "LaCu3Ru4O12", "space_group": "Im-3", "property": "Mössbauer parameters", "of": {"nucleus": "99Ru"}, "method": {"name": "r²SCAN", "program": "dft", "known_error": "In our tests its isomer shifts missed 11 measured ones by 0.06 mm/s on average, of a range of 1.9."}, "notes": ["The parameters are for atoms at rest. Velocities are for the γ ray of 89.4 keV. The coupling is eQVzz, for the excited level's tabulated quadrupole moment Q of +231 mb (Stone, IAEA, INDC(NDS)-0833, 2021).", "The hyperfine field rests on the calculated magnetic order, leaves out its orbital and dipolar parts, which can be as large, and isn't given as a value. In our tests on two oxides, with parallel spins, it was 0.9 and 2.9 times the measured one.", "The isomer shift is against Ru metal, from the density at the nucleus by a straight line that is fitted to the measured shifts of 11 sites. Four of those are complex ions, which we calculated in salts of our own choice. We haven't compared this nucleus's calculated couplings with measured ones.", "The gradients are those of the magnetic state, whose order, uneven filling of the orbitals or slight distortion can give a site a gradient or an asymmetry that the structure's symmetry forbids.", "The gradient at Ru depends on how its open d shell is filled, which spin–orbit coupling, left out here, can change. In our tests on four salts of Fe with nearly degenerate d orbitals, the splittings were mostly 1.6 to 3 times too large.", "The remaining notes are on the crystal's structure and ground state.", "r²SCAN binds monovalent Cu in oxides too weakly against divalent Cu and the metal, by about 0.1 eV for each Cu atom in our test against measurement. So it makes Cu₂O unstable against CuO and Cu, though the real one is stable.", "Without a U, r²SCAN can turn an insulating oxide or halide with moments into a metal.", "r²SCAN can give a metal moments that are too large, or that the real one lacks, and can choose the wrong order."], "caution": "Some of these results are doubtful; see the notes after them.", "values": {"sites": {"Ru": {"isomer_shift_mm_per_s": -0.42, "quadrupole_coupling_mm_per_s": 0.09, "Vzz_1e21_V_per_m2": 1.18, "asymmetry": 0, "Vzz_axis": "along ⟨111⟩", "contact_hyperfine_field_T": null}}}, "structure": {"cell": {"a": 7.471}, "sites": [["La", "2a", 0, 0, 0], ["Cu", "6b", 0, 0.5, 0.5], ["Ru", "8c", 0.25, 0.25, 0.25], ["O", "24g", 0, 0.1727, 0.3084]], "relaxed_in": "r²SCAN", "starting_structure": "a calculated one from the Materials Project"}, "ground_state": {"method": "r²SCAN", "program": "dft", "energy_above_hull_meV_per_atom": 9, "magnetic_order": "ferrimagnetic"}, "notes_on_the_results": {"notes": ["At Ru, a coarser mesh of k-points changes the quadrupole coupling by 0.01 mm/s.", "At Ru the calculation gives a contact hyperfine field of −18.8 T, counted as positive along the crystal's net spin moment.", "By Löwdin's projections, Ru's d orbitals hold 6.36 electrons, and dxy + dx²−y² − (dxz + dyz)/2 − dz² is +0.04, with z along the axis of Vzz. These counts move charge from anions to cations, so they compare only between sites with like neighbours, and to about 0.03 electron. A positive imbalance makes Vzz more positive, but uneven p orbitals, which aren't counted, often outweigh it.", "The remaining notes are on the crystal's structure and ground state.", "The ground state leaves out spin–orbit coupling, which is strong on Ru, and can change or remove the moments, and with them the order and any gap."]}, "run_times": {"this_property": ["r²SCAN single point with electric field gradients, 2 runs (20 atoms, spin-polarised): 28 s (8×8×8 k-mesh) and 38 s (864 k-points) on 16 vCPUs.", "r²SCAN single point (20 atoms, 8×8×8 k-mesh, spin-polarised): 31 s on 16 vCPUs (AMD EPYC).", "Together these used 26 vCPU-minutes."]}}